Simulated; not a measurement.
{"formula": "Pd2BiSb", "space_group": "P-6m2", "property": "orbital make-up of the electronic states", "method": {"name": "r²SCAN, with Löwdin's projections of the states", "program": "our DFT code", "known_error": "In our tests on 61 crystals, our DFT code and VASP agreed within 0.05 eV on a centre and 1 point on a share nine times in ten, but another choice of orbitals often changes a share by 10 to 60% of itself, and typically moves a centre by 0.1 eV, or by 0.3 for an early metal's d and 0.7 for a metal's p."}, "notes": ["Our DFT code projects the states on free atoms' orbitals, made orthogonal by Löwdin's method, and our own script averages over energy, so counts and shares are approximate.", "A shell's centre is the mean energy of the middle 80% of its filled states, over all its element's atoms, and its marks are the means around their 10% and 90% points. Its count includes its share of the bonds, so a formally empty shell has one too.", "Energies are from the Fermi level, and states are counted down to −12 eV, or −17 for Bi 6s, Bi 6p, Sb 5s and Sb 5p. A shell may have gaps between its marks, so its centre is a mean and needn't be a level. Weight in a distant band can pull a mark far out, and the centre too.", "Densities of states are of both spins, and are converged to about 5%, except beside narrow peaks and in dips. Those at the Fermi level are averaged over about 0.1 eV, so beside a steep edge they take in its tail.", "The rest of the states lies in shells that aren't named, such as most elements' outer s, or in no orbital, as between the atoms. Most metals' empty p shells aren't projected on, so their neighbours' counts and shares take in part of that weight.", "These states are calculated without spin–orbit coupling, which would split Bi 6p and Sb 5p."], "structure": {"cell": {"a": 4.18, "c": 5.723}, "sites": [["Pd", "2g", 0, 0, 0.257], ["Bi", "1c", "1/3", "2/3", 0], ["Sb", "1f", "2/3", "1/3", 0.5]], "relaxed_in": "r²SCAN", "starting_structure": "a calculated one from the Materials Project"}, "values": {"filled_shells": {"Pd 4d": {"electrons_per_atom": 9.3, "centre_eV": -3.35, "lower_mark_eV": -4.9, "upper_mark_eV": -1.8}, "Bi 6s": {"electrons_per_atom": 1.8, "centre_eV": -11.2, "lower_mark_eV": -12.2, "upper_mark_eV": -4.8}, "Bi 6p": {"electrons_per_atom": 3.1, "centre_eV": -3.38, "lower_mark_eV": -5.7, "upper_mark_eV": -0.7}, "Sb 5s": {"electrons_per_atom": 1.7, "centre_eV": -9.5, "lower_mark_eV": -10.6, "upper_mark_eV": -2.9}, "Sb 5p": {"electrons_per_atom": 3.2, "centre_eV": -3.48, "lower_mark_eV": -5.5, "upper_mark_eV": -0.6}}, "states_at_the_fermi_level_per_eV_per_atom": 0.44, "mean_states_per_eV_per_atom_in_ranges_from_the_fermi_level": {"−1.5 to 0 eV": 0.53, "−0.3 to 0 eV": 0.47, "0 to 0.3 eV": 0.48, "0 to 1.5 eV": 0.4}, "shares_at_the_fermi_level_percent": {"Sb 5p": 30, "Pd 4d": 29, "Bi 6p": 26, "Sb 5s": 6, "Bi 6s": 4, "the rest": 6}, "states_at_the_fermi_level_per_eV_per_atom_of_its_element": {"Pd 4d": 0.25, "Bi 6s": 0.066, "Bi 6p": 0.45, "Sb 5s": 0.098, "Sb 5p": 0.52}}, "ground_state": {"method": "r²SCAN", "program": "our DFT code", "energy_above_hull_meV_per_atom": 12, "magnetic_order": "none"}, "notes_on_the_results": {"notes": ["Within 1.5 eV of the Fermi level the density of states, per eV and atom and averaged over about 0.1 eV, is highest (0.64) at −0.80 eV. Within 1.5 eV of the Fermi level it is lowest (0.28) at +1.00 eV.", "The remaining notes are on the crystal's structure and ground state.", "The crystal lies 12 meV per atom above another structure of this formula, one from Alexandria in space group Pbcm."]}, "run_times": {"this_property": ["Our DFT code, r²SCAN single point with density of states (4 atoms, 600 k-points, 3,888-point k-mesh for the density of states): 32 s on 4 vCPUs (AMD EPYC)."]}}